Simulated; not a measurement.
{"formula": "Y3AgIn2", "space_group": "P4/mmm", "property": "Bader charges", "method": {"name": "r²SCAN, with Bader's analysis of the density", "program": "our DFT code", "known_error": "In our tests on over 100 crystals, our DFT code's and VASP's mean charges of an element differed by 0.01 e in the median, and by about 0.3 e at most, in perchlorates, where our DFT code's match a calculation with all the electrons."}, "notes": ["Sites are numbered by element in the order of the structure's list, and are given only where an element's atoms differ by 0.05 e or more.", "A Bader charge is not an oxidation state: in a salt it's usually smaller, and in an alloy it also counts how the atoms share the space.", "Our own script averages the atoms' charges, and gives any maximum of the density on a bond between two like atoms of a non-metal or metalloid to those atoms.", "Electrons between the atoms, as in an electride, count as an atom's unless the density has a maximum there."], "values": {"mean_charges_e": {"Y": 1.49, "Ag": -1.57, "In": -1.46}, "charges_of_unlike_sites_e": {"Y1": 1.42, "Y2": 1.53}, "mean_basin_volumes_Å3": {"Y": 18.0, "Ag": 30.1, "In": 35.0}}, "structure": {"cell": {"a": 3.62, "c": 11.757}, "sites": [["Y", "1a", 0, 0, 0], ["Y", "2g", 0, 0, 0.3466], ["Ag", "1d", 0.5, 0.5, 0.5], ["In", "2h", 0.5, 0.5, 0.1751]], "relaxed_in": "r²SCAN", "starting_structure": "a calculated one from the Alexandria database"}, "ground_state": {"method": "r²SCAN", "program": "our DFT code", "energy_above_hull_meV_per_atom": 18, "magnetic_order": "none"}, "run_times": {"this_property": ["Our DFT code, r²SCAN single point with Bader charges (6 atoms, 588 k-points): 13 s on 4 vCPUs (AMD EPYC)."]}}